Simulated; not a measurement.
{"formula": "BiFeCr2O8", "space_group": "C2/m", "property": "orbital make-up of the electronic states", "method": {"name": "r²SCAN+U (U = 2.5 eV on Fe and 1 eV on Cr), with Löwdin's projections of the states", "program": "our DFT code", "known_error": "In our tests on eleven compounds of Cr to Ni, VASP's U, which acts on other orbitals than our DFT code's, gave the d states 1 to 9 points more of the valence edge, in one made the lowest empty state another band's, and moved the d states' centre up by up to 0.4 eV and the anion's p down by up to 0.6 in the five where those were compared, while another choice of orbitals often changes a share by 10 to 60% of itself."}, "notes": ["Our DFT code projects the states on free atoms' orbitals, made orthogonal by Löwdin's method, and our own script averages over energy, so counts and shares are approximate.", "A shell's centre is the mean energy of the middle 80% of its filled states, over all its element's atoms, and its marks are the means around their 10% and 90% points. Its count includes its share of the bonds, so a formally empty shell has one too.", "What a shell has below the lowest energy that is counted, as in the 2s bands of N, O and F, is left out, so its count can be short.", "Energies are from the valence-band top, and states are counted down to −12 eV, or −17 for Bi 6s. A shell may have gaps between its marks, so its centre is a mean and needn't be a level. Weight in a distant band can pull a mark far out, and the centre too.", "The U lowers the filled states of the shell that it acts on and raises the empty ones, so these figures depend on its size.", "The shares of the highest filled and the lowest empty state are means over any states that are degenerate with them. Those within 0.3 eV can differ, since a flatter band nearby can outweigh that state.", "The rest of the states lies in shells that aren't named, such as most elements' outer s, or in no orbital, as between the atoms. Most metals' empty p shells aren't projected on, so their neighbours' counts and shares take in part of that weight.", "These states are calculated without spin–orbit coupling, which would split Bi 6p.", "The remaining notes are on the crystal's structure and ground state.", "In our tests on oxides, the gap in r²SCAN with a U missed measured ones by 0.5 eV on average, and was about as often too wide as too narrow.", "r²SCAN+U can choose the wrong magnetic order, or give one to a crystal that really has none."], "caution": "The crystal's structure or ground state is in some doubt; see the notes after the results.", "values": {"filled_shells": {"Bi 6s": {"electrons_per_atom": 1.0, "centre_eV": -9.7, "lower_mark_eV": -10.1, "upper_mark_eV": -6.3}, "Bi 6p": {"electrons_per_atom": 1.0, "centre_eV": -5.03, "lower_mark_eV": -6.7, "upper_mark_eV": -2.5}, "Fe 3d": {"electrons_per_atom": 5.6, "centre_eV": -5.99, "lower_mark_eV": -7.3, "upper_mark_eV": -2.0}, "Cr 3d": {"electrons_per_atom": 3.9, "centre_eV": -3.16, "lower_mark_eV": -5.7, "upper_mark_eV": -0.7}, "O 2p": {"electrons_per_atom": 4.9, "centre_eV": -3.27, "lower_mark_eV": -6.0, "upper_mark_eV": -1.1}}, "shares_within_0.3_eV_of_the_valence_band_top_percent": {"O 2p": 55, "Cr 3d": 40, "Fe 3d": 1, "the rest": 3}, "shares_within_0.3_eV_of_the_conduction_band_bottom_percent": {"Cr 3d": 53, "O 2p": 37, "Fe 3d": 5, "Bi 6p": 1, "the rest": 4}, "shares_of_the_highest_filled_state_percent": {"O 2p": 60, "Cr 3d": 38, "the rest": 3}, "shares_of_the_lowest_empty_state_percent": {"Cr 3d": 60, "O 2p": 28, "Fe 3d": 7, "Bi 6p": 1, "the rest": 4}, "other_spins_edge_below_the_valence_band_top_eV": 0.31, "other_spins_edge_above_the_conduction_band_bottom_eV": 0.72, "top_and_bottom_have_opposite_spins": false}, "structure": {"cell": {"a": 6.575, "b": 6.484, "c": 6.102, "beta": 91.35}, "sites": [["Bi", "2a", 0, 0, 0], ["Fe", "2c", 0, 0, 0.5], ["Cr", "4i", 0.4956, 0, 0.7382], ["O", "4i", 0.3171, 0, 0.5068], ["O", "4i", 0.32, 0, 0.0035], ["O", "8j", 0.002, 0.2061, 0.7378]], "relaxed_in": "r²SCAN+U (U = 2.5 eV on Fe and 1 eV on Cr)", "starting_structure": "a calculated one from the Alexandria database"}, "ground_state": {"method": "r²SCAN+U", "program": "our DFT code", "energy_above_hull_meV_per_atom": 118, "magnetic_order": "ferrimagnetic"}, "notes_on_the_results": {"notes": ["The remaining notes are on the crystal's structure and ground state.", "The electrons with a U may settle in several states, and this is the lowest that a search found in this cell."]}, "run_times": {"this_property": ["Our DFT code, r²SCAN+U single point with density of states (12 atoms, 245 k-points, 1,296-point k-mesh for the density of states, spin-polarised): 55 s on 16 vCPUs (AMD EPYC)."]}}